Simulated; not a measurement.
{"formula": "SrCuIn6", "space_group": "P4/mmm", "property": "Bader charges", "method": {"name": "r²SCAN, with Bader's analysis of the density", "program": "our DFT code", "known_error": "In our tests on over 100 crystals, our DFT code's and VASP's mean charges of an element differed by 0.01 e in the median, and by about 0.3 e at most, in perchlorates, where our DFT code's match a calculation with all the electrons."}, "notes": ["Sites are numbered by element in the order of the structure's list, and are given only where an element's atoms differ by 0.05 e or more.", "A Bader charge is not an oxidation state: in a salt it's usually smaller, and in an alloy it also counts how the atoms share the space.", "Our own script averages the atoms' charges, and gives any maximum of the density on a bond between two like atoms of a non-metal or metalloid to those atoms.", "Electrons between the atoms, as in an electride, count as an atom's unless the density has a maximum there."], "structure": {"cell": {"a": 4.788, "c": 8.993}, "sites": [["Sr", "1a", 0, 0, 0], ["Cu", "1b", 0, 0, 0.5], ["In", "2h", 0.5, 0.5, 0.1528], ["In", "4i", 0, 0.5, 0.3374]], "relaxed_in": "r²SCAN", "starting_structure": "a calculated one from the Open Quantum Materials Database"}, "values": {"mean_charges_e": {"Sr": 1.4, "Cu": -0.4, "In": -0.17}, "charges_of_unlike_sites_e": {"In1": -0.51, "In2": 0.01}, "mean_basin_volumes_Å3": {"Sr": 22.2, "Cu": 17.7, "In": 27.7}}, "ground_state": {"method": "r²SCAN", "program": "our DFT code", "energy_above_hull_meV_per_atom": 21, "magnetic_order": "none"}, "run_times": {"this_property": ["Our DFT code, r²SCAN single point with Bader charges (8 atoms, 432 k-points): 26 s on 4 vCPUs (AMD EPYC)."]}}